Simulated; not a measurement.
{"formula": "Nb5RuPt4", "space_group": "P4/mmm", "property": "electric field gradients and quadrupole couplings", "method": {"name": "r²SCAN", "program": "dft", "known_error": "These runs use's own PAW data, which differ from the ground state's."}, "notes": ["The gradients are for atoms at rest. Vzz is the tensor's principal value of largest size. A coupling is the size of eQVzz/h, for the isotope's tabulated quadrupole moment Q (Stone, IAEA, INDC(NDS)-0833, 2021). A site's number counts its element's sites in the structure's order.", "Spin–orbit coupling is left out, which can move the gradients at and beside Pt. In our tests it moved some heavy elements' by next to nothing, and Bi's in Bi₂Se₃ by over half."], "caution": "Some of these results are doubtful; see the notes after them.", "values": {"sites": {"Nb1": {"Vzz_1e21_V_per_m2": 1.02, "asymmetry": 0.0, "isotope": "93Nb", "quadrupole_coupling_size_MHz": 7.92, "highest_NQR_line_MHz": 1.32}, "Nb2": {"Vzz_1e21_V_per_m2": 1.2, "asymmetry": 0.0, "isotope": "93Nb", "quadrupole_coupling_size_MHz": 9.29, "highest_NQR_line_MHz": 1.55}, "Nb3": {"Vzz_1e21_V_per_m2": -2.48, "asymmetry": 0.0, "isotope": "93Nb", "quadrupole_coupling_size_MHz": 19.2, "highest_NQR_line_MHz": 3.19}, "Ru": {"Vzz_1e21_V_per_m2": 6.1, "asymmetry": 0.0, "isotope": "101Ru", "quadrupole_coupling_size_MHz": 67.8, "highest_NQR_line_MHz": 20.3}, "Pt1": {"Vzz_1e21_V_per_m2": -13.4, "asymmetry": 0.0, "Vzz_axis": "along c"}, "Pt2": {"Vzz_1e21_V_per_m2": -8.35, "asymmetry": 0.0, "Vzz_axis": "along c"}}}, "structure": {"cell": {"a": 2.822, "c": 20.208}, "sites": [["Nb", "1a", 0, 0, 0], ["Nb", "2g", 0, 0, 0.2025], ["Nb", "2g", 0, 0, 0.4063], ["Ru", "1d", 0.5, 0.5, 0.5], ["Pt", "2h", 0.5, 0.5, 0.1013], ["Pt", "2h", 0.5, 0.5, 0.3025]], "relaxed_in": "r²SCAN", "starting_structure": "a calculated one from the Alexandria database"}, "ground_state": {"method": "r²SCAN", "program": "dft", "energy_above_hull_meV_per_atom": 41, "magnetic_order": "none"}, "notes_on_the_results": {"notes": ["By Löwdin's projections in the DFT code, Pt1's d orbitals hold 8.83 electrons, and dxy + dx²−y² − (dxz + dyz)/2 − dz² is +0.02, with z along the axis of Vzz; Pt2's d orbitals hold 8.86 electrons, and dxy + dx²−y² − (dxz + dyz)/2 − dz² is 0.00, with z along the axis of Vzz. These counts move charge from anions to cations, so they compare only between sites with like neighbours, and to about 0.03 electron. A positive imbalance makes Vzz more positive, but uneven p orbitals, which aren't counted, often outweigh it.", "The gradient at Pt1 and Pt2 is what is left of large parts that cancel.", "At Nb1, Nb2, Nb3 and Ru, a coarser mesh of k-points may change the gradient by up to a quarter, or by 0.04 × 10²¹ V/m² where it is small.", "We haven't compared a gradient at Pt1 and Pt2 with measurement, so the known error doesn't cover it."]}, "run_times": {"this_property": ["r²SCAN single point with electric field gradients (10 atoms, 2,646 k-points): 1.7 min on 4 vCPUs (Intel Xeon).", "r²SCAN single point with electric field gradients on a coarser k-mesh as a check (10 atoms, 1,156 k-points): 71 s on 4 vCPUs (Intel Xeon).", "r²SCAN single point (10 atoms, 676 k-points): 31 s on 4 vCPUs (AMD EPYC).", "Together these used 14 vCPU-minutes."]}}